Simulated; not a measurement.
{"formula": "MgTi2Rh3", "space_group": "P4/mmm", "property": "relaxed structure and formation energy", "method": {"name": "r²SCAN", "program": "dft", "known_error": "On alloys and other crystals with few anions or none in our tests, it missed measured formation enthalpies by 0.05 eV per atom and volumes by 1.5% on average. Its competing phases and elements may have used any of our builds. Put on one zero, their energies agreed within 0.13 meV per atom in nine of ten, but about one magnetic run in fifty ended in another state."}, "notes": ["A learned potential took the relaxation's first steps, and DFT finished it. No distortion of lower symmetry was looked for, except any that an order of spins or orbitals brings, so the crystal may be unstable against one.", "The hull is built from a list of measured and predicted phases of these elements, in the same method. Most of those were relaxed by a learned potential and then loosely by DFT, which in a few left the potential's cell as it was.", "In our tests the cohesive energies of 22 transition metals missed by 0.4 eV per atom on average, and a compound carries its elements' errors in proportion.", "The states at the Fermi level are averaged over about 0.1 eV.", "A label such as Rh1 counts that element's sites, in the structure's order.", "The formation energy is relative to hcp Mg, ω-Ti (lower in r²SCAN than its usual form) and fcc Rh.", "Our list of phases has no other structure of this formula, so none was compared."], "values": {"formation_energy_eV_per_atom": -0.824, "energy_above_hull_meV_per_atom": 6, "cohesive_energy_eV_per_atom": 5.39, "band_gap_eV": 0.0, "states_at_fermi_level_per_eV_per_atom": 0.59, "unenhanced_sommerfeld_coefficient_mJ_per_K2_per_mol_of_atoms": 1.4, "density_g_per_cm3": 8.01, "volume_Å3_per_atom": 14.82, "magnetic_order": "none", "dimensions_of_bonding": 3, "is_polar": false, "nearest_neighbours_Å": {"Ti–Rh": 2.59, "Mg–Rh": 2.76}, "neighbours": {"Mg": "8 Rh at 2.76 Å, 2 Ti at 3.04 Å and 4 Mg at 3.11 Å", "Ti": "8 Rh (4 at 2.59 and 4 at 2.69 Å), 1 Mg at 3.04 Å and 5 Ti (4 at 3.11 and 1 at 3.12 Å)", "Rh1": "8 Ti at 2.69 Å and 6 Rh (2 at 2.94 and 4 at 3.11 Å)", "Rh2": "4 Ti at 2.59 Å, 4 Mg at 2.76 Å and 5 Rh (1 at 2.94 and 4 at 3.11 Å)"}, "lowest_mixture_of_other_formulas": [{"formula": "MgTiRh2", "space_group": "P4/mmm", "share_of_atoms": 0.667, "formation_energy_eV_per_atom": -0.838, "structure_is_from": "OQMD"}, {"formula": "TiRh", "space_group": "Cmcm", "share_of_atoms": 0.333, "formation_energy_eV_per_atom": -0.814, "structure_is_by_analogy": true}], "energy_above_that_mixture_meV_per_atom": 6}, "structure": {"cell": {"a": 3.108, "c": 9.207}, "sites": [["Mg", "1a", 0, 0, 0], ["Ti", "2g", 0, 0, 0.3307], ["Rh", "1d", 0.5, 0.5, 0.5], ["Rh", "2h", 0.5, 0.5, 0.1811]], "relaxed_in": "r²SCAN", "before_relaxation": {"source": "a calculated one from the Open Quantum Materials Database", "space_group": "P4/mmm", "cell": {"a": 3.122, "c": 9.219}, "sites": [["Mg", "1a", 0, 0, 0], ["Ti", "2g", 0, 0, 0.3306], ["Rh", "1d", 0.5, 0.5, 0.5], ["Rh", "2h", 0.5, 0.5, 0.1815]]}}, "notes_on_the_results": {"notes": ["The relaxed crystal is itself among the listed phases, one from OQMD.", "No lower state came from starting with parallel or opposed spins."]}, "run_times": {"relaxation_and_ground_state": ["The learned potential PET-MAD, first guess at the structure, which DFT may not use (6 atoms): 11 s on 4 vCPUs (AMD EPYC).", "r²SCAN single point, 12 runs: from 6 s (6 atoms, 384 k-points, light settings) to 25 s (12 atoms, 200 k-points, spin-polarised, light settings) on 4 vCPUs (AMD EPYC), summing to 2.5 min.", "r²SCAN relaxation (6 atoms, 432 k-points, 5 steps): 10 s on 4 vCPUs (AMD EPYC).", "r²SCAN relaxation (6 atoms, 968 k-points, 4 steps): 8 s on 16 vCPUs (AMD EPYC).", "r²SCAN single point with band energies (6 atoms, 486 k-points, bands at 234 k-points): 18 s on 4 vCPUs (AMD EPYC).", "Together these used 15 vCPU-minutes."]}}